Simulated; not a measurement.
{"material": "amorphous Zr₇₀Y₂₁Hf₉ oxide", "nominal_atomic_percent": {"Hf": 3.11, "O": 65.46, "Y": 7.25, "Zr": 24.18}, "how_its_cells_were_made": "The learned potential PET-MAD-S 1.6 cooled 6 melts of about 100 atoms (starting temperature 3700 to 4200 K) at 82 to 260 K/ps, with its pressure corrected to DFT's, to 45% of their starting temperature, and then to 300 K in a few ps. VASP, in r²SCAN+rVV10 without spin, then relaxed each glass's atoms and volume at 0 K. Springs kept the hot anions from pairing. So fast a quench leaves more disorder than a real glass has, and the composition may really crystallise or unmix.", "cell": "Number 3 of 6. One cell's values scatter about the glass's.", "atoms_in_the_cell": {"Hf": 3, "O": 66, "Y": 8, "Zr": 24}, "structure": {"method": "A learned potential's quench, last relaxed in r²SCAN+rVV10 by our DFT code.", "cubic_cell_side_angstrom": 11.02, "positions_angstrom": {"Hf": [[3.97, 7.96, 8.19], [6.37, 5.02, 2.27], [9.4, 1.87, 5.41]], "O": [[1.99, 3.7, 3.78], [5.19, 10.78, 8.54], [8.1, 3.39, 6.13], [9.6, 2.66, 3.4], [0.24, 10.57, 8.87], [0.45, 8.81, 0.2], [3.87, 8.66, 0.68], [5.62, 3.09, 1.73], [10.96, 3.52, 1.2], [9.99, 0.0, 0.28], [7.74, 1.13, 1.73], [5.27, 8.49, 9.66], [0.76, 1.69, 10.34], [7.38, 9.32, 6.07], [0.37, 0.76, 2.27], [4.57, 8.8, 6.42], [3.13, 9.88, 4.36], [8.03, 8.15, 0.42], [8.1, 9.58, 3.32], [8.83, 7.51, 5.09], [5.1, 1.34, 3.94], [2.16, 4.44, 6.95], [2.22, 10.3, 2.06], [1.24, 8.81, 5.62], [7.26, 6.2, 6.55], [7.68, 1.2, 4.55], [8.94, 2.41, 10.82], [4.34, 5.01, 2.67], [2.09, 1.01, 4.85], [4.85, 6.19, 8.25], [2.8, 10.94, 10.3], [5.66, 3.83, 7.07], [10.23, 6.46, 0.54], [5.45, 1.29, 10.57], [10.68, 9.02, 3.43], [4.09, 3.46, 5.14], [0.58, 2.18, 7.55], [6.73, 3.38, 9.43], [9.88, 5.64, 6.82], [3.01, 2.73, 9.48], [5.58, 9.23, 3.86], [9.92, 9.13, 6.91], [3.26, 1.74, 7.15], [8.06, 11.0, 9.41], [5.76, 6.25, 0.63], [8.77, 0.81, 7.04], [9.36, 3.57, 8.49], [2.1, 5.58, 0.24], [2.76, 2.7, 1.38], [2.14, 7.96, 9.08], [6.0, 1.12, 6.69], [8.06, 5.93, 9.22], [7.75, 8.52, 8.66], [0.45, 4.86, 9.5], [10.17, 5.67, 3.35], [6.8, 4.11, 4.03], [2.5, 10.27, 7.56], [5.41, 10.62, 1.54], [3.2, 7.6, 3.1], [2.78, 6.89, 6.78], [7.28, 6.63, 3.29], [10.52, 7.62, 8.81], [4.83, 6.51, 5.16], [10.48, 0.24, 4.92], [10.94, 3.44, 5.42], [7.79, 4.37, 1.05]], "Y": [[9.31, 7.57, 2.33], [8.59, 5.26, 4.86], [9.76, 1.36, 9.03], [9.39, 9.3, 10.12], [9.42, 4.6, 10.64], [3.69, 6.54, 1.26], [4.03, 11.02, 6.04], [5.01, 2.16, 8.58]], "Zr": [[1.95, 1.0, 8.63], [1.03, 10.74, 0.46], [6.52, 7.78, 4.94], [4.72, 10.37, 10.56], [7.52, 4.43, 7.88], [6.74, 0.03, 3.12], [2.05, 2.79, 5.69], [9.74, 1.64, 1.52], [3.92, 3.07, 2.94], [0.86, 9.0, 7.64], [0.11, 4.29, 7.58], [7.16, 10.6, 7.7], [1.14, 10.51, 3.84], [0.1, 3.97, 3.19], [6.88, 2.45, 0.31], [3.1, 7.96, 5.1], [4.11, 5.22, 6.56], [8.87, 7.41, 7.34], [6.78, 7.25, 10.21], [3.99, 9.46, 2.5], [1.79, 3.46, 10.89], [6.17, 2.63, 5.28], [9.37, 9.52, 4.94], [0.76, 6.93, 10.37]]}}, "density": {"method": "The volume that VASP's r²SCAN+rVV10 gave after the learned potential's quench.", "known_error": "It was 4% from the measured density (root mean square) in 45 oxide glasses and dense films.", "g_per_cm3": 5.57}, "thermal_conductivity": {"method": "Calculated by the harmonic theory of Allen and Feldman, in r²SCAN+rVV10 without spin, by our plane-wave PAW DFT code. That relaxed the cell's atoms again at its volume, to 0.003 eV/Å, and found its force constants by perturbation theory, at 500 eV and Γ. They were interpolated to 4×4×4 wavevectors, with the long-ranged forces of the Born charges. A mode's diffusivity sums its couplings to the others by the heat flux, and we gave that sum's delta function a Gaussian's standard deviation of 1.1 meV, which is four spacings of the lower half of the modes. The modes have Bose–Einstein statistics, and the structure is frozen at every temperature. Anharmonicity, the long free paths of sound waves, any electrons' heat and a film's interfaces are left out.", "known_error": "It usually reads low, and it failed its check on films. For about 55 bulk oxide glasses at room temperature, it gave a median 0.8 of the measured value, and 0.65 to 1.1 for eight in ten. About a quarter of those were measured as diffusivities, which we multiplied by our own heat capacities. For 19 oxide and nitride films the median was 0.8 too, but that range was 0.5 to 1.6, and it predicted the changes between one laboratory's films no better than assuming none. In–Zn and In–Ga–Zn oxides read 0.45 to 0.75, and no oxide of Hf or Zr could be checked. Other temperatures are nearly unchecked, and the cold values can be much lower still, as Si₃N₄'s was at 100 K.", "cautions": ["Some of these results are doubtful; see the notes after them."], "at_300_k_w_per_m_k": 0.96, "along_x_y_and_z_at_300_k_w_per_m_k": [0.993, 0.911, 0.977], "by_temperature_w_per_m_k": {"100 K": 0.473, "150 K": 0.669, "200 K": 0.804, "250 K": 0.897, "300 K": 0.96, "400 K": 1.04, "500 K": 1.08, "600 K": 1.1}, "notes_on_the_results": {"cautions": ["In this cell, some interpolated modes away from Γ are imaginary, and are left out."]}}, "dielectric_response": {"method": "Perturbation theory in r²SCAN+rVV10 by our DFT code, on a shifted 2×2×2 mesh, with the ions' part from the harmonic modes at Γ. One soft mode can dominate that part in a cell.", "known_error": "These weren't themselves checked against measurements. In 356 oxide cells both constants were a median 2% above those of a method in VASP, whose static constant erred by about 25% against measured oxides. That one was 1.6 to 1.8 times too high for five of nine films with much La or Zr, and only 0.4 to 0.6 of the four highest measured constants, those of Nb₂O₅, SrTa₂O₆, LaLuO₃ and a bismuth borate.", "electronic_dielectric_constant": 4.37, "static_dielectric_constant": 20.3, "mean_born_charges_e": {"Hf": 4.95, "O": -2.54, "Y": 3.85, "Zr": 5.07}}, "notes_on_the_results": {"remarks": ["3 of the 6 melts showed Bragg peaks at first, and ended amorphous only when cooled again, faster."]}, "run_times": ["r²SCAN+rVV10 relaxation, perturbation theory with a field and Allen–Feldman sums in our DFT code (101 atoms): 702 s on 16 vCPUs (AMD EPYC)."]}